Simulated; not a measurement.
{"formula": "K4NaPu3O12", "space_group": "C2/m", "property": "Bader charges", "method": {"name": "r²SCAN+U (U = 1 eV on Pu), with Bader's analysis of the density", "program": "our DFT code", "known_error": "In our tests on over 100 crystals, our DFT code's and VASP's mean charges of an element differed by 0.01 e in the median, and by about 0.3 e at most, in perchlorates, where our DFT code's match a calculation with all the electrons."}, "notes": ["Sites are numbered by element in the order of the structure's list, and are given only where an element's atoms differ by 0.05 e or more.", "A Bader charge is not an oxidation state: in a salt it's usually smaller, and in an alloy it also counts how the atoms share the space.", "Our own script averages the atoms' charges, and gives any maximum of the density on a bond between two like atoms of a non-metal or metalloid to those atoms.", "The values leave out spin–orbit coupling.", "The remaining notes are on the crystal's structure and ground state.", "With spin–orbit coupling a gap in r²SCAN+U is usually too narrow, so it needn't be nearer the real one than the gap without.", "r²SCAN+U can choose the wrong magnetic order, or give one to a crystal that really has none.", "With a U, an order of the f orbitals can distort a crystal far more than it really does."], "caution": "The crystal's structure or ground state is in some doubt; see the notes after the results.", "values": {"mean_charges_e": {"K": 0.87, "Na": 0.9, "Pu": 2.71, "O": -1.04}, "charges_of_unlike_sites_e": {"Pu1": 2.76, "Pu2": 2.69, "O1": -1.13, "O2": -0.97, "O3": -1.1, "O4": -0.98}, "mean_basin_volumes_Å3": {"K": 18.7, "Na": 8.6, "Pu": 13.5, "O": 15.6}}, "structure": {"cell": {"a": 8.533, "b": 12.061, "c": 7.379, "beta": 125.12}, "sites": [["K", "2a", 0, 0, 0], ["K", "2b", 0, 0.5, 0], ["K", "4f", 0.25, 0.25, 0.5], ["Na", "2c", 0, 0, 0.5], ["Pu", "2d", 0, 0.5, 0.5], ["Pu", "4e", 0.25, 0.25, 0], ["O", "4g", 0, 0.257, 0], ["O", "4i", 0.2884, 0, 0.514], ["O", "8j", 0.1288, 0.3791, 0.7412], ["O", "8j", 0.1328, 0.1418, 0.7832]], "relaxed_in": "r²SCAN+U (U = 1 eV on Pu)", "starting_structure": "a calculated one from the Alexandria database"}, "ground_state": {"method": "r²SCAN+U", "program": "our DFT code", "energy_above_hull_meV_per_atom": 0, "magnetic_order": "ferrimagnetic"}, "notes_on_the_results": {"notes": ["The remaining notes are on the crystal's structure and ground state.", "The crystal's relaxation began in space group Im-3m with 20 atoms in the primitive cell, and didn't keep that symmetry.", "The ground state's moments on plutonium are the spins alone, without the orbital moments that spin–orbit coupling brings. The real moments on plutonium, and their order, may be quite different, or they may vanish."]}, "run_times": {"this_property": ["Our DFT code, r²SCAN+U single point with Bader charges (20 atoms, 120 k-points, spin-polarised): 77 s on 16 vCPUs (Intel Xeon)."]}}